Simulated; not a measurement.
{"formula": "La3SbN", "space_group": "Cmmm", "property": "Mössbauer parameters", "of": {"nucleus": "121Sb"}, "method": {"name": "r²SCAN+rVV10", "program": "dft", "known_error": "These runs use the DFT code's usual PAW data, as the ground state did."}, "notes": ["The parameters are for atoms at rest. Velocities are for the γ ray of 37.13 keV. The coupling is eQVzz, for the ground level's tabulated quadrupole moment Q of −543 mb (Stone, IAEA, INDC(NDS)-0833, 2021).", "The hyperfine field rests on the calculated magnetic order, leaves out its orbital and dipolar parts, and isn't given as a value. At Sb in Pd₂MnSb it was 15% too large (Phys. Rev. C 13, OSTI 7362589).", "Spin–orbit coupling is left out, which can move the gradients at and beside Sb. In our tests it moved some heavy elements' by next to nothing, and Bi's in Bi₂Se₃ by over half.", "The gradients are those of the magnetic state, whose order, uneven filling of the orbitals or slight distortion can give a site a gradient or an asymmetry that the structure's symmetry forbids."], "caution": "The crystal's structure or ground state is in some doubt; see the notes after the results.", "structure": {"cell": {"a": 6.96, "b": 15.076, "c": 4.972}, "sites": [["La", "4e", 0.25, 0.25, 0], ["La", "4g", 0.252, 0, 0], ["La", "4j", 0, 0.1384, 0.5], ["Sb", "4j", 0, 0.3639, 0.5], ["N", "4i", 0, 0.1126, 0]], "relaxed_in": "r²SCAN+rVV10", "starting_structure": "a calculated one from the Alexandria database"}, "values": {"sites": {"Sb": {"isomer_shift_mm_per_s": 1.39, "quadrupole_coupling_mm_per_s": 1.25, "Vzz_1e21_V_per_m2": -2.84, "asymmetry": 0.73, "Vzz_axis": "along a (towards a neighbouring La)", "contact_hyperfine_field_T": null}}}, "ground_state": {"method": "r²SCAN+rVV10", "program": "dft", "energy_above_hull_meV_per_atom": 45, "magnetic_order": "antiferromagnetic"}, "notes_on_the_results": {"notes": ["At Sb the calculation gives a contact hyperfine field of size 1.2 T.", "By Löwdin's projections in the DFT code, Sb's valence shell holds 1.53 s and 3.74 p electrons, of which the p orbital along the axis of Vzz holds 1.25 electrons, and the two across it 1.24 each on average. These counts move charge from anions to cations, so they compare only between sites with like neighbours, and to about 0.03 electron. In our tests an imbalance of under 0.2 electron followed the gradient poorly. In a few test crystals an s electron was worth about −19 mm/s of shift, and a p electron +1.", "The isomer shift is against InSb, from the density at the nucleus by a straight line that is fitted to the measured shifts of 16 sites. How well it ranks similar crystals hasn't been tested.", "The remaining notes are on the crystal's structure and ground state.", "Another structure of this formula, one from OQMD in space group P6_3/mmc, lies 25 meV per atom below the crystal.", "Only some starts reach its moments, and DFT often gives such a metal moments that the real one lacks, so this one's may not be real."]}, "run_times": {"this_property": ["r²SCAN+rVV10 single point with electric field gradients (20 atoms, 396 k-points, spin-polarised): 98 s on 16 vCPUs (AMD EPYC).", "r²SCAN+rVV10 single point with electric field gradients on a coarser k-mesh as a check (20 atoms, 168 k-points, spin-polarised): 2.6 min on 16 vCPUs (Intel Xeon).", "r²SCAN+rVV10 single point, 2 runs (20 atoms, 192 k-points, spin-polarised): 3.1 to 3.7 min each on 16 vCPUs (Intel Xeon).", "Together these used 2.9 vCPU-hours."]}}